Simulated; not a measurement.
{"formula": "ScVSbO6", "space_group": "C2/c", "property": "Bader charges", "method": {"name": "r²SCAN+U (U = 1 eV on V), with Bader's analysis of the density", "program": "our DFT code", "known_error": "In our tests on over 100 crystals, our DFT code's and VASP's mean charges of an element differed by 0.01 e in the median, and by about 0.3 e at most, in perchlorates, where our DFT code's match a calculation with all the electrons."}, "notes": ["A Bader charge is not an oxidation state: in a salt it's usually smaller, and in an alloy it also counts how the atoms share the space.", "Our own script averages the atoms' charges, and gives any maximum of the density on a bond between two like atoms of a non-metal or metalloid to those atoms.", "The values leave out spin–orbit coupling.", "The remaining notes are on the crystal's structure and ground state.", "r²SCAN+U can choose the wrong magnetic order, or give one to a crystal that really has none.", "A U can give moments to a compound with one d electron that really has none, as it does the metal SrVO₃, and VO₂, whose ions really pair.", "With a U, an order of the d orbitals can distort a crystal far more than it really does."], "caution": "The crystal's structure or ground state is in some doubt; see the notes after the results.", "structure": {"cell": {"a": 5.007, "b": 8.902, "c": 9.111, "beta": 90.72}, "sites": [["Sc", "4a", 0, 0, 0], ["V", "4e", 0, 0.3375, 0.25], ["Sb", "4e", 0, 0.664, 0.25], ["O", "8f", 0.1491, 0.4955, 0.1336], ["O", "8f", 0.1692, 0.1719, 0.1328], ["O", "8f", 0.184, 0.1754, 0.6352]], "relaxed_in": "r²SCAN+U (U = 1 eV on V)", "starting_structure": "a calculated one from the Alexandria database"}, "values": {"mean_charges_e": {"Sc": 2.2, "V": 2.23, "Sb": 3.06, "O": -1.25}, "mean_basin_volumes_Å3": {"Sc": 8.8, "V": 6.8, "Sb": 8.8, "O": 12.9}}, "ground_state": {"method": "r²SCAN+U", "program": "our DFT code", "energy_above_hull_meV_per_atom": 71, "magnetic_order": "ferromagnetic", "kind_of_order_is_decided_in_this_method": false}, "notes_on_the_results": {"notes": ["The remaining notes are on the crystal's structure and ground state.", "The crystal's relaxation began in space group P-31c with 18 atoms in the primitive cell, and didn't keep that symmetry.", "The magnetic order is undecided, since the lowest states are too close to rank with confidence.", "The gap depends on the order: in r²SCAN+U and on the same k-points, another state, with opposed spins and no net moment, has a gap that is 0.16 eV wider."]}, "run_times": {"this_property": ["Our DFT code, r²SCAN+U single point with Bader charges (18 atoms, 240 k-points, spin-polarised): 37 s on 16 vCPUs (AMD EPYC)."]}}